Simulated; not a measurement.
{"formula": "Ba3Zn6Si4TeO20", "space_group": "C2/m", "property": "refractive index and optical absorption", "method": {"name": "r²SCAN by independent particles, moved to HSE06's gap, without excitons, local fields, phonons or spin–orbit coupling", "program": "dft", "known_error": "In our tests on 54 crystals with direct gaps over 1.2 eV, it missed the refractive index measured below the gap by 3% on average, while Abbe numbers were about a quarter too high, and absorption near the edge was often only half the measured."}, "notes": ["If p, d or f levels of Te form a band edge, spin–orbit coupling mixes them, which can brighten a weak or forbidden transition, though not one that parity forbids, and can shrink the spread between polarisations.", "The remaining notes are on the crystal's structure and ground state.", "The gap in r²SCAN is typically 20 to 30% too narrow, by our tests."], "structure": {"cell": {"a": 15.968, "b": 11.499, "c": 5.139, "beta": 107.24}, "sites": [["Ba", "2a", 0, 0, 0], ["Ba", "4i", 0.2873, 0, 0.2514], ["Zn", "4h", 0, 0.3444, 0.5], ["Zn", "8j", 0.1435, 0.2798, 0.1717], ["Si", "8j", 0.1498, 0.131, 0.6575], ["Te", "2b", 0, 0.5, 0], ["O", "4i", 0.1101, 0, 0.5346], ["O", "4i", 0.4298, 0, 0.633], ["O", "8j", 0.0707, 0.3818, 0.8931], ["O", "8j", 0.09, 0.2258, 0.4488], ["O", "8j", 0.141, 0.1362, 0.9639], ["O", "8j", 0.2493, 0.3657, 0.3406]], "relaxed_in": "r²SCAN", "starting_structure": "a calculated one from the Materials Project"}, "values": {"refractive_index_at_long_wavelengths": 1.75, "electronic_permittivity": 3.05, "refractive_index_at_589_nm": 1.77, "refractive_index_at_589_nm_by_polarisation": {"along b": 1.75, "at 16° from a": 1.76, "at 33° from c": 1.78}, "birefringence_at_long_wavelengths": 0.026, "birefringence_at_589_nm": 0.027, "abbe_number": 54, "onset_of_direct_absorption_at_1_per_μm_eV": 5.59, "onset_above_band_gap_eV": 0.88, "onset_of_direct_absorption_at_10_per_μm_eV": 6.09, "direct_absorption_at_589_nm_per_μm": 0, "efficiency_of_an_ideal_solar_cell_0.5_μm_thick_by_direct_absorption_percent": 0.0}, "ground_state": {"method": "r²SCAN", "program": "dft", "energy_above_hull_meV_per_atom": 0, "magnetic_order": "none"}, "notes_on_the_results": {"notes": ["Every transition is moved up by 1.25 eV, which makes the least direct gap 4.82 eV, as in HSE06. The band gap in HSE06 is 4.71 eV, and without phonons nothing is absorbed between the two.", "The transition across r²SCAN's least direct gap, at Γ, is forbidden or nearly so: its Kane energy 2|p|²/m is under 0.01 eV. The first transition at that point whose mean Kane energy is 1 eV or more lies 0.73 eV higher.", "Direct absorption that is under 1 per μm, but can still matter in a thick piece, begins at the least direct gap of 4.82 eV.", "Some polarisation reaches 1 per μm at 5.56 eV, and at 5.71 eV all of them do, a spread of 0.15 eV. The first polarisation lies at 18° from a and the last nearly perpendicular to the ab plane, 75° apart.", "Up to 12 eV, the mean ε₂, smoothed, has a peak of 0.94 at 6.4 eV.", "The onsets share the error of HSE06's gap. In our tests on crystals other than halides to which it gave 4 to 6 eV, HSE06 missed 14 measured band gaps by 0.4 eV on average, nearly always too narrow, and 28 edges of absorption by as much, either way."]}, "run_times": {"this_property": ["HSE06 single point with band energies (34 atoms, 12 k-points, bands at 1 k-point): 27 s on 16 vCPUs (AMD EPYC).", "r²SCAN single point with independent-particle optics, 2 runs (34 atoms, 40 k-points): 15 s (1 k-point for the optics, 73 empty bands) and 4.8 min (113 empty bands) on 16 vCPUs (AMD EPYC).", "Together these used 87 vCPU-minutes."]}}